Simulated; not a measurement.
{"formula": "KMgAsTe3", "space_group": "P2_1/m", "property": "orbital make-up of the electronic states", "method": {"name": "r²SCAN+rVV10, with Löwdin's projections of the states", "program": "our DFT code", "known_error": "In our tests on 61 crystals, our DFT code and VASP agreed within 0.05 eV on a centre and 1 point on a share nine times in ten, but another choice of orbitals often changes a share by 10 to 60% of itself, and typically moves a centre by 0.1 eV, or by 0.3 for an early metal's d and 0.7 for a metal's p."}, "notes": ["Our DFT code projects the states on free atoms' orbitals, made orthogonal by Löwdin's method, and our own script averages over energy, so counts and shares are approximate.", "A shell's centre is the mean energy of the middle 80% of its filled states, over all its element's atoms, and its marks are the means around their 10% and 90% points. Its count includes its share of the bonds, so a formally empty shell has one too.", "Energies are from the valence-band top, and states are counted down to −17 eV. A shell may have gaps between its marks, so its centre is a mean and needn't be a level. Weight in a distant band can pull a mark far out, and the centre too.", "The shares of the highest filled and the lowest empty state are means over any states that are degenerate with them. Those within 0.3 eV can differ, since a flatter band nearby can outweigh that state.", "The rest of the states lies in shells that aren't named, such as most elements' outer s, or in no orbital, as between the atoms. Most metals' empty p shells aren't projected on, so their neighbours' counts and shares take in part of that weight.", "These states are calculated without spin–orbit coupling, which would split Te 5p.", "The remaining notes are on the crystal's structure and ground state.", "Without spin–orbit coupling, a narrow gap in r²SCAN+rVV10 of a compound of Sb, Te, Hg or Tl can be too wide as well as too narrow."], "values": {"filled_shells": {"K 3p": {"electrons_per_atom": 6.0, "centre_eV": -13.95, "lower_mark_eV": -14.0, "upper_mark_eV": -13.9}, "As 4s": {"electrons_per_atom": 1.9, "centre_eV": -10.08, "lower_mark_eV": -12.9, "upper_mark_eV": -2.6}, "As 4p": {"electrons_per_atom": 2.9, "centre_eV": -3.53, "lower_mark_eV": -8.4, "upper_mark_eV": -1.7}, "Te 5s": {"electrons_per_atom": 1.9, "centre_eV": -10.25, "lower_mark_eV": -11.8, "upper_mark_eV": -7.5}, "Te 5p": {"electrons_per_atom": 4.7, "centre_eV": -1.73, "lower_mark_eV": -3.9, "upper_mark_eV": -0.4}}, "shares_within_0.3_eV_of_the_valence_band_top_percent": {"Te 5p": 86, "As 4s": 8, "As 4p": 2, "the rest": 3}, "shares_within_0.3_eV_of_the_conduction_band_bottom_percent": {"As 4p": 48, "Te 5p": 35, "Te 5s": 9, "the rest": 8}, "shares_of_the_highest_filled_state_percent": {"Te 5p": 85, "As 4s": 11, "As 4p": 2, "the rest": 3}, "shares_of_the_lowest_empty_state_percent": {"As 4p": 52, "Te 5p": 28, "Te 5s": 11, "the rest": 9}}, "structure": {"cell": {"a": 9.231, "b": 4.341, "c": 10.432, "beta": 108}, "sites": [["K", "2e", 0.2176, 0.25, 0.254], ["Mg", "2e", 0.0919, 0.25, 0.6179], ["As", "2e", 0.6711, 0.25, 0.1139], ["Te", "2e", 0.1189, 0.25, 0.8913], ["Te", "2e", 0.5353, 0.25, 0.8517], ["Te", "2e", 0.7753, 0.25, 0.4686]], "relaxed_in": "r²SCAN+rVV10", "starting_structure": "a calculated one from the Alexandria database"}, "ground_state": {"method": "r²SCAN+rVV10", "program": "our DFT code", "energy_above_hull_meV_per_atom": 43, "magnetic_order": "none"}, "notes_on_the_results": {"notes": ["The highest energy at which K 3p holds most of the states is −13.86 eV, and the next band begins 0.50 eV above that."]}, "run_times": {"this_property": ["Our DFT code, r²SCAN+rVV10 single point with density of states (12 atoms, 54 k-points, 546-point k-mesh for the density of states): 63 s on 16 vCPUs (Intel Xeon)."]}}